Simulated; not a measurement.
{"formula": "GeAs4Se7", "space_group": "P-3m1", "property": "large polarons", "method": {"name": "r²SCAN+rVV10, by Fröhlich's model and Feynman's solution of it, from the band masses, the Born charges and the vibrations at Γ, with the response to a field in r²SCAN", "program": "dft", "known_error": "In our tests on six simple semiconductors and halides, the electrons' coupling lay within 20% of the value that follows from measurements in five (listed by Devreese, arXiv:cond-mat/0004497) and was half of it in CuCl (whose measured phonon we took from memory), and holes, edges of d or f bands and compounds of Pb, Bi or Po weren't tested."}, "caution": "Some of these results are doubtful; see the notes after them.", "structure": {"cell": {"a": 3.799, "c": 21.958}, "sites": [["Ge", "1a", 0, 0, 0], ["As", "2d", "1/3", "2/3", 0.1562], ["As", "2d", "1/3", "2/3", 0.4207], ["Se", "1b", 0, 0, 0.5], ["Se", "2c", 0, 0, 0.2211], ["Se", "2d", "1/3", "2/3", 0.6451], ["Se", "2d", "1/3", "2/3", 0.9245]], "relaxed_in": "r²SCAN+rVV10", "starting_structure": "a calculated one from the Alexandria database"}, "values": {"electron_frohlich_coupling": null, "electron_polaron_binding_meV": null, "electron_polaron_mass_m_e": null, "hole_frohlich_coupling": null, "hole_polaron_binding_meV": null, "hole_polaron_mass_m_e": null, "mean_longitudinal_polar_phonon_meV": null}, "ground_state": {"method": "r²SCAN+rVV10", "program": "dft", "energy_above_hull_meV_per_atom": 59, "magnetic_order": "none"}, "notes_on_the_results": {"notes": ["A vibration at Γ is imaginary, at 53i cm⁻¹, so the crystal would distort. That vibration's kinetic energy is 49% As, 39% Se and 13% Ge. The model can't be solved with that vibration. ε∞, which doesn't depend on the vibrations, is 30.54.", "The remaining notes are on the crystal's structure and ground state.", "At its size, the gap in r²SCAN+rVV10 is typically 20 to 40% too narrow, by our tests, and can be under half the real one."]}, "run_times": {"this_property": ["r²SCAN+rVV10 finite-difference Γ-point phonons with their ground state (12 atoms, 200 k-points): 1.7 min on 16 vCPUs (AMD EPYC).", "r²SCAN DFPT permittivity and Born charges with their ground state (12 atoms, 200 k-points, 1,600-point k-mesh for the density and further k-points of its own for the field's response): 2.5 min on 16 vCPUs (AMD EPYC).", "r²SCAN+rVV10 single point with band energies, 2 runs (12 atoms, 144 k-points): 9 s (bands at 56 k-points) and 18 s (bands at 197 k-points) on 16 vCPUs (AMD EPYC).", "r²SCAN+rVV10 single point with band energies, 3 runs (12 atoms, 144 k-points): from 13 s (bands at 1 k-point) to 14 s (bands at 3 k-points) on 4 vCPUs (AMD EPYC), summing to 40 s.", "Together these used 77 vCPU-minutes."]}}